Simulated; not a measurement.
{"property": "XPS core-level shifts at a defect", "host": "bulk hexagonal BN", "formula": "BN", "space_group": "P6_3/mmc", "defect": "B on a site of N next to B on a site of N", "symbol": "B_N–B_N(0)", "charge": 0, "series": ["Core-level shifts of the host's atoms around native defects in bulk hexagonal BN"], "method": "Every value is calculated by DFT, and not measured, in the plane-wave PAW program VASP 6.6.1. The cell has 168 sites, on the measured lattice (Wyckoff, Crystal Structures, volume 1, 1963), with one mean-value k-point, a cutoff of 410 eV and the PAW files B_GW and N. The start is the lowest state of this charge in an earlier search of many sites, shapes and spins, in r²SCAN and HSE06. Its relaxation is in the meta-GGA r²SCAN, as a closed shell. That state's bonds, charges and core levels are used to choose at most three atoms, within 5.5 Å of the defect. On that structure, r²SCAN, the screened hybrid HSE06 and the GGA PBEsol give each one's binding energy as the difference of two total energies (ΔSCF), without and with a whole core hole. Its electron leaves the cell, the valence electrons relax, and the atoms and the other core electrons are held. The hole has no spin, and there is no spin–orbit coupling. Such an energy holds a constant of the PAW file, so only its shift is given, from a reference in the same supercell. Our own code aligns each cell with the perfect one by its far atoms' core levels, and takes out the potential of a charged defect's images, as Kumagai and Oba's point charges (Phys. Rev. B 89, 195205) in the crystal's calculated static permittivity. Bader charges are from critic2, with the smooth valence density summed in the whole density's basins, so they can differ from all-electron ones. The warm-ups start from neutral atoms' density, which in a charged cell draws a harmless warning from VASP's mixer (BRMIX).", "definitions": "A positive shift is to a higher binding energy. It's that between two peaks of one sample, with one Fermi level, in the limit of few defects. A defect that moves the Fermi level also moves all the peaks together, which isn't counted. A charged defect's own potential is counted, with no screening by free carriers or by a nearby defect of the other sign. The initial-state part is from the Kohn–Sham core level in the ground state, and the screening part is the rest, which is negative where the electrons screen the hole better than at the reference. The final state is the one that an SCF with a closed shell reached, and there are no satellites, widths or intensities. Few atoms lie beside a dilute defect, so a shift doesn't show that its peak could be seen. A small v is a vacancy.", "lab_check": "This method missed its lab check, whose mark was a mean miss of 25%. On 36 shifts of a host's atom with one or two known bonds changed, r²SCAN's mean miss was 0.63 eV, or 56% of the measured shifts' mean size (59% in HSE06 and 52% in PBEsol). Of the 34 that were measured at 0.3 eV or more, it gave 33 the right sign and 1 almost no shift, but it gave the smaller shift of Si–H in silicon the wrong sign. All are lines of O, C, Si, Ge or As, so no metal's line was checked, and none was measured at a lone defect in a bulk crystal. They are of the same bond at a surface, at an interface or in a film, where its strain, screening and charge differ. Our shift was too large in 13 of the 14 where our defect was charged (mostly O–H), and too small in 15 of the 22 where it was neutral. On 6 shifts between two forms of a guest, mostly in heavily doped or implanted samples, r²SCAN's mean miss was 2.55 eV (89%), with every sign right. Most of that miss is from two shifts in SiO₂ between forms of opposite charge, which it made about 2.5 times too large.", "known_error": "In our tests in r²SCAN, a cell about twice as large moved 35 shifts at 16 charged defects by a mean 0.02 eV (1.5% of their mean size) and at most 0.08, and 12 shifts at 6 neutral ones by a mean 0.04 eV (6%) and at most 0.15, at a deep defect in silicon. A cutoff of 600 eV with harder PAW files for the light elements moved 20 shifts by a mean 0.01 eV (0.7%). Like atoms' core levels in the perfect cells differ by up to 0.04 eV, and mostly by under 0.01, so a shift of under 0.1 eV means little. Searching 61 defects again, with three times the random moves, found a lower state at 7 of their 183 stable charges (4%).", "notes": ["In our test on one pair of gas molecules, the frozen core of this PAW file for B made the B 1s shift 7% larger than all-electron ΔSCF's in PySCF."], "lines": [{"line": "B 1s", "atom": "B2", "which": "part of the defect itself, on no site of B's own or sharing one", "neighbours_in_r²SCAN": "4 B at 1.53 to 1.75 Å", "Bader_charge_in_r²SCAN_e": -0.02, "against": "the line of B in the perfect crystal", "shift_eV": {"r²SCAN": -3.28, "HSE06": -3.25, "PBEsol": -2.92}, "agreement_between_methods": "The three methods agree on the sign. They span 0.36 eV, or 11% of their mean size.", "parts_in_r²SCAN_eV": {"initial_state": -2.18, "screening": -1.1}, "alignment_and_images_included_in_r²SCAN_eV": 0.02, "reference_sites_in_r²SCAN": [{"neighbours": "3 N at 1.45 Å", "Bader_charge_e": 2.22}]}, {"line": "N 1s", "atom": "N8", "which": "of the N at and around the defect, the one with the largest initial-state shift, which is on or near a site of its own, 2.5 Å from the nearest part of the defect", "neighbours_in_r²SCAN": "3 B at 1.39 to 1.42 Å", "Bader_charge_in_r²SCAN_e": -2.23, "against": "the line of N in the perfect crystal", "shift_eV": {"r²SCAN": -0.78, "HSE06": -0.77, "PBEsol": -0.74}, "agreement_between_methods": "The three methods agree on the sign. They span 0.04 eV, or 5% of their mean size.", "parts_in_r²SCAN_eV": {"initial_state": -0.76, "screening": -0.02}, "alignment_and_images_included_in_r²SCAN_eV": 0.02, "reference_sites_in_r²SCAN": [{"neighbours": "3 B at 1.45 Å", "Bader_charge_e": -2.22}]}, {"line": "B 1s", "atom": "B7", "which": "of the B at and around the defect, the one with the largest positive initial-state shift, which is bonded to the defect's own B", "neighbours_in_r²SCAN": "2 N at 1.45 to 1.48 Å and 1 B at 1.76 Å", "Bader_charge_in_r²SCAN_e": 1.61, "against": "the line of B in the perfect crystal", "shift_eV": {"r²SCAN": -0.28, "HSE06": -0.18, "PBEsol": -0.21}, "agreement_between_methods": "The three methods agree on the sign. They span 0.10 eV, or 45% of their mean size.", "parts_in_r²SCAN_eV": {"initial_state": 0.42, "screening": -0.7}, "alignment_and_images_included_in_r²SCAN_eV": 0.02, "reference_sites_in_r²SCAN": [{"neighbours": "3 N at 1.45 Å", "Bader_charge_e": 2.22}]}], "structure_in_r²SCAN": {"shape": "One B lies 0.43 Å from a 3-fold site of N, with 4 B at 1.53 to 1.76 Å. One B lies 0.39 Å from a 3-fold site of N, with 4 B at 1.53 to 1.75 Å. Those two atoms are 1.74 Å apart.", "largest_force_eV_per_Å": 0.03, "triplet_above_the_closed_shell_at_this_structure_and_k_point_eV": 1.81, "nearest_and_most_shifted_atoms": {"columns": "atom, x, y and z (Å from the defect's middle), Bader charge (e), and initial-state shift (eV; B 1s and N 1s) from its own site in the perfect crystal, or for one of the defect's own atoms from its reference", "rows": ["B1 -0.434 -0.754 -0.006 +0.06 -2.20", "B2 0.434 0.754 0.006 -0.02 -2.18", "B3 1.054 -0.612 0.326 -0.04 -0.80", "B4 -1.950 -0.225 -0.090 +1.67 -1.08", "B5 -0.763 1.832 -0.085 +1.76 -1.06", "B6 1.961 1.605 0.130 +1.61 +0.41", "B7 -0.407 -2.510 0.123 +1.61 +0.42", "N8 -2.030 1.195 -0.170 -2.23 -0.76", "N9 -3.106 -1.045 0.021 -2.22 -0.04", "N10 -0.633 3.248 0.019 -2.22 -0.05", "N11 2.217 -1.297 0.410 -2.27 -0.15", "N12 -1.717 -3.198 0.107 -2.19 +0.39", "N13 1.915 3.089 0.106 -2.19 +0.38", "N14 3.252 0.954 0.170 -2.22 +0.20", "N15 0.793 -3.320 0.166 -2.22 +0.20", "B16 -3.010 -2.493 0.079 +2.22 +0.31", "B17 -3.218 1.890 -0.009 +2.23 -0.66"]}, "primitive_cell_Å": ["2.5040 0.0000 0.0000", "-1.2520 2.1685 0.0000", "0.0000 0.0000 6.6610"], "supercell_matrix": [[-2, 3, -1], [-2, 3, 1], [5, 3, -1]], "nearest_image_Å": 12.8}, "run_times": ["r²SCAN relaxation in VASP, with core levels and a triplet's single point (168 atoms): 1,398 s on 16 vCPUs (AMD EPYC).", "r²SCAN relaxation of the perfect cell in VASP, with core levels (168 atoms): 107 s on 16 vCPUs (AMD EPYC).", "r²SCAN single point in VASP, and its Bader charges in critic2, 2 runs (168 atoms): 133 to 213 s each on 16 vCPUs (AMD EPYC).", "r²SCAN single points without a core hole and with each, in VASP, from a semilocal warm-up, 3 runs (168 atoms): 404 to 498 s each on 16 vCPUs (AMD EPYC, Intel Xeon).", "HSE06 single point without a core hole, in VASP, from a semilocal warm-up, 2 runs (168 atoms): 429 to 569 s each on 16 vCPUs (Intel Xeon).", "HSE06 single point with a core hole, in VASP, from a semilocal warm-up, 5 runs (168 atoms): 361 to 612 s each on 16 vCPUs (AMD EPYC).", "PBEsol single points without a core hole and with each, in VASP, from a semilocal warm-up, 3 runs (168 atoms): 134 to 146 s each on 16 vCPUs (AMD EPYC).", "PBEsol single point without a core hole, in VASP, from a semilocal warm-up (168 atoms): 57 s on 16 vCPUs (AMD EPYC)."]}